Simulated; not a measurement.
{"formula": "Ba(O2)2", "space_group": "C2/c", "property": "a calculation that gave no result", "of": {"calculation": "a search for hops in a learned potential", "settings": {"ion": "O", "by": "vacancy"}}, "method": {"name": "a search for hops in a learned potential, for the crystal as relaxed in r²SCAN", "program": "UPET 0.3.1, and the DFT code"}, "notes": ["The remaining notes are on the crystal's structure and ground state.", "r²SCAN can give a metal moments that are too large, or that the real one lacks, and can choose the wrong order."], "caution": "The crystal's structure or ground state is in some doubt; see the notes after the results.", "structure": {"cell": {"a": 5.113, "b": 8.391, "c": 6.74, "beta": 91.89}, "sites": [["Ba", "4e", 0, 0.149, 0.25], ["O", "8f", 0.0636, 0.1685, 0.6617], ["O", "8f", 0.0909, 0.4586, 0.0419]], "relaxed_in": "r²SCAN", "starting_structure": "a calculated one from the Alexandria database"}, "ground_state": {"method": "r²SCAN", "program": "dft", "energy_above_hull_meV_per_atom": 58, "magnetic_order": "ferromagnetic", "kind_of_order_is_decided_in_this_method": false}, "notes_on_the_results": {"notes": ["No barrier is given for O by vacancies, since the search in the learned potential failed to reach the saddle of a hop that may decide the barrier. So DFT had no sound path to calculate. The search ran in the learned potential PET-OMat, in a supercell of 80 atoms that repeats every 10.8 Å, with the crystal's lattice held. The vacancy and its saddles were then relaxed again in a cell of 320 atoms (16.8 Å), whose energies are given. The vacancy is spread out, with 3 O atoms off their sites in place of 4, whose sites span 4.74 Å. It is as low when split, with one O between two empty sites, O2 and O2, that lie 1.28 Å apart (that O has 1 O at 1.41 Å); 0.01 eV higher when spread out, with 2 O atoms off their sites in place of 3, whose sites span 3.24 Å; 0.02 eV higher at O2; and 0.06 eV higher when spread out, with 3 O atoms off their sites in place of 4, whose sites span 4.84 Å. Energies are counted from the vacancy's lowest form. The vacancy's lowest hops are one from the spread-out form on O1/O1/O1/O2/O2 to O1, in which 4 atoms move, but not in step, by 1.67, 1.32, 1.02 and 0.87 Å, with its saddle at 0.69 eV; one from the spread-out form on O1/O1/O2/O2 to O1, in which 3 atoms move, but not in step, by 2.18, 1.12 and 0.80 Å, at 0.73 eV; one from the spread-out form on O1/O1/O2/O2 to O1, in which 4 atoms move, but not in step, by 2.18, 1.37, 1.12 and 0.80 Å, at 0.75 eV; one from the split form on O2/O2 to the split form on O2/O2, of 1.69 Å, at 0.92 eV; one from the spread-out form on O1/O2/O2 to the split form on O2/O2, in which 2 atoms move together, by 1.69 and 0.78 Å, at 0.92 eV. Of 40 candidate hops, 10 were followed to a saddle. The search dropped 11 of the 40 beforehand, for lying over about 5 eV halfway or for sliding to another resting place. As the potential relaxes them, without DFT, the hops that it followed to a saddle cross the crystal in the ab plane at 1.08 eV, which is at best an upper limit. That figure doesn't count as a value. Halfway along, and roughly relaxed by the potential in the smaller cell, 2 hops whose saddles weren't reached lie at 0.74 eV and 1.24 eV. The search broke down there, so that is no result. Every barrier, place, length and energy here, but the perfect crystal's, comes from structures that the learned potential relaxed and DFT didn't. Fixed settings of the search for hops, unless a run says otherwise: BFGS relaxes the defect's forms to 0.015 eV/Å or for 150 steps, whichever comes first. Each hop is first relaxed halfway along, in up to 5 of the roomiest ways past the atoms in between. Only hops that may bear on a barrier, and a few more, get a band, by one of those ways. Another way gets one only if its middle lies below that band's top, so a lower way can be missed. A band starts with 5 to 9 images between its ends, and has springs of 1 eV/Å² and the improved tangent. FIRE moves it to 0.3 eV/Å or for 25 steps, and then, with its top image climbing and looser limits for the others, to 0.04 eV/Å or for 80 steps. A band that passes a resting place is split there. A top image that hasn't settled is then moved on its own, by BFGS. A hop is given up if its ends relax to other places, if over 0.12 eV/Å is left on its top image, or if an atom jumps over 2.2 Å between images. In a larger cell BFGS relaxes each form and saddle to 0.01 eV/Å or for 110 steps, with a saddle kept from moving along its unstable mode, or along its band if none is found. It counts as lost there if its fastest atom's distance to one of its 4 nearest neighbours changes by over 0.3 Å. Any band still running 120 minutes into the search is stopped, and so is any relaxation at 180 minutes. Fixed settings of the denser bands in PET-OMat: up to 12 hops that still have no saddle, and may decide the easiest path or the barrier that was asked for, get such bands from two starts, and keep the lower. Those have 7 to 35 images between their ends, whatever number the run has set, and springs of 5 eV/Å². FIRE moves them whole for up to 250 steps, and only then do their top images climb, by BFGS. They are given up 220 minutes into the search, and in this potential the search's other two limits on time are 180 minutes longer than usual. Within one search, any second potential only recalculates the energies, with no atom moved, and its figures aren't given here.", "The remaining notes are on the crystal's structure and ground state.", "The magnetic order is undecided, since the lowest states are too close to rank with confidence.", "The crystal's O₂ or O₃ groups have unpaired electrons, which r²SCAN spreads into a band. The superoxides of K, Rb and Cs are really insulators (Kováčik et al., 2012, arXiv:1206.1423), and this crystal may well be one too."]}, "run_times": {"this_calculation": ["The learned potential PET-OMat, relaxations and nudged elastic bands for a vacancy's hops, then single points of the smaller cell in MACE-MPA-0 (79 atoms, at least 10 paths, minima and saddles relaxed again with 319 atoms): 3.2 h on 16 vCPUs (AMD EPYC)."]}}